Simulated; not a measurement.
{"formula": "RbNa2PuI6", "space_group": "R3", "property": "Bader charges", "method": {"name": "r²SCAN+U (U = 1 eV on Pu), with Bader's analysis of the density", "program": "our DFT code", "known_error": "In our tests on over 100 crystals, our DFT code's and VASP's mean charges of an element differed by 0.01 e in the median, and by about 0.3 e at most, in perchlorates, where our DFT code's match a calculation with all the electrons."}, "notes": ["A Bader charge is not an oxidation state: in a salt it's usually smaller, and in an alloy it also counts how the atoms share the space.", "Our own script averages the atoms' charges, and gives any maximum of the density on a bond between two like atoms of a non-metal or metalloid to those atoms.", "The values leave out spin–orbit coupling.", "The remaining notes are on the crystal's structure and ground state.", "With spin–orbit coupling a gap in r²SCAN+U is usually too narrow, so it needn't be nearer the real one than the gap without.", "r²SCAN+U can choose the wrong magnetic order, or give one to a crystal that really has none."], "caution": "The crystal's structure or ground state is in some doubt; see the notes after the results.", "structure": {"cell": {"a": 8.208, "c": 22.624}, "sites": [["Rb", "3a", 0, 0, 0], ["Na", "3a", 0, 0, 0.1924], ["Na", "3a", 0, 0, 0.707], ["Pu", "3a", 0, 0, 0.5189], ["I", "9b", 0.0101, 0.3397, 0.1126], ["I", "9b", 0.0746, 0.7275, 0.2733]], "relaxed_in": "r²SCAN+U (U = 1 eV on Pu)", "starting_structure": "a calculated one from the Alexandria database"}, "values": {"mean_charges_e": {"Rb": 0.84, "Na": 0.88, "Pu": 1.82, "I": -0.74}, "mean_basin_volumes_Å3": {"Rb": 30.7, "Na": 10.7, "Pu": 23.4, "I": 58.3}}, "ground_state": {"method": "r²SCAN+U", "program": "our DFT code", "energy_above_hull_meV_per_atom": 26, "magnetic_order": "ferromagnetic", "kind_of_order_is_decided_in_this_method": false}, "notes_on_the_results": {"notes": ["The basins leave out 3% of the cell, where the density is under 0.001 electrons per bohr³.", "The remaining notes are on the crystal's structure and ground state.", "The ground state's moments on plutonium are the spins alone, without the orbital moments that spin–orbit coupling brings. The real moments on plutonium, and their order, may be quite different, or they may vanish.", "The magnetic order is undecided, since the lowest states are too close to rank with confidence. The spins lie 8.2 Å or more apart and hardly couple, so they would be paramagnetic at all but the lowest temperatures.", "The gap depends on the order: in r²SCAN+U and on the same k-points, another state, with opposed spins and no net moment, has a gap that is 0.08 eV wider.", "An order of the f orbitals shifts atoms by up to 0.03 Å, which is averaged out in the structure that is given."]}, "run_times": {"this_property": ["Our DFT code, r²SCAN+U single point with Bader charges (10 atoms, 108 k-points, spin-polarised): 51 s on 16 vCPUs (AMD EPYC)."]}}